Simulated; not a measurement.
{"formula": "Mg4Ir3Zn", "space_group": "I4/mmm", "property": "electric field gradients and quadrupole couplings", "method": {"name": "r²SCAN", "program": "dft", "known_error": "These runs use's own PAW data, which differ from the ground state's."}, "notes": ["The gradients are for atoms at rest. Vzz is the tensor's principal value of largest size. A coupling is the size of eQVzz/h, for the isotope's tabulated quadrupole moment Q (Stone, IAEA, INDC(NDS)-0833, 2021). A site's number counts its element's sites in the structure's order.", "Spin–orbit coupling is left out, which can move the gradients at and beside Ir. In our tests it moved some heavy elements' by next to nothing, and Bi's in Bi₂Se₃ by over half."], "caution": "Some of these results are doubtful; see the notes after them.", "structure": {"cell": {"a": 4.447, "c": 12.198}, "sites": [["Mg", "8g", 0, 0.5, 0.1295], ["Ir", "2a", 0, 0, 0], ["Ir", "4e", 0, 0, 0.2506], ["Zn", "2b", 0, 0, 0.5]], "relaxed_in": "r²SCAN", "starting_structure": "a calculated one from the Alexandria database"}, "values": {"sites": {"Mg": {"Vzz_1e21_V_per_m2": -0.69, "asymmetry": 0.11, "isotope": "25Mg", "quadrupole_coupling_size_MHz": 3.32, "highest_NQR_line_MHz": 0.994}, "Ir1": {"Vzz_1e21_V_per_m2": -19.0, "asymmetry": 0.0, "Vzz_axis": "along c", "isotope": "191Ir", "quadrupole_coupling_size_MHz": 375, "highest_NQR_line_MHz": 188}, "Ir2": {"Vzz_1e21_V_per_m2": 4.72, "asymmetry": 0.0, "Vzz_axis": "along c", "isotope": "191Ir", "quadrupole_coupling_size_MHz": 93.2, "highest_NQR_line_MHz": 46.6}, "Zn": {"Vzz_1e21_V_per_m2": -2.96, "asymmetry": 0.0, "isotope": "67Zn", "quadrupole_coupling_size_MHz": 8.74, "highest_NQR_line_MHz": 2.62}}}, "ground_state": {"method": "r²SCAN", "program": "dft", "energy_above_hull_meV_per_atom": 70, "magnetic_order": "none"}, "notes_on_the_results": {"notes": ["By Löwdin's projections in the DFT code, Ir1's d orbitals hold 8.72 electrons, and dxy + dx²−y² − (dxz + dyz)/2 − dz² is +0.07, with z along the axis of Vzz; Ir2's d orbitals hold 8.65 electrons, and dxy + dx²−y² − (dxz + dyz)/2 − dz² is −0.04, with z along the axis of Vzz. These counts move charge from anions to cations, so they compare only between sites with like neighbours, and to about 0.03 electron. A positive imbalance makes Vzz more positive, but uneven p orbitals, which aren't counted, often outweigh it.", "The gradient at Ir1 and Ir2 is less sure than the known error says.", "At Mg and Zn, a coarser mesh of k-points may change the gradient by up to a quarter, or by 0.04 × 10²¹ V/m² where it is small."]}, "run_times": {"this_property": ["r²SCAN single point with electric field gradients (8 atoms, 3,888 k-points): 38 s on 4 vCPUs (Intel Xeon).", "r²SCAN single point with electric field gradients on a coarser k-mesh as a check (8 atoms, 1,600 k-points): 24 s on 4 vCPUs (Intel Xeon).", "r²SCAN single point (8 atoms, 800 k-points): 27 s on 4 vCPUs (Intel Xeon).", "Together these used 5.9 vCPU-minutes."]}}